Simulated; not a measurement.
{"formula": "CuBS2", "space_group": "I-42d", "property": "phonon spectrum", "method": {"name": "harmonic phonons by finite displacements in r²SCAN", "program": "The DFT code for the forces and phonopy 4.13 for the interpolation, with our own scripts for the force constants and sums", "known_error": "In our tests of r²SCAN on insulators without moments, the highest optical frequency at Γ, without any longitudinal shift, was typically 1.3% from the measured one (91 crystals) and the entropy at 298 K 1.2% (62), with nine in ten within about 6 and 4%, but one soft polar mode was 30% too low."}, "notes": ["The force constants are from frozen waves at 10 distinct wavevectors, on a superlattice that is at least 14 Å across.", "The LO–TO splitting is from Born charges and ε∞ found by perturbation theory with r²SCAN.", "The optical frequencies at Γ are without the shift of the longitudinal modes.", "The sums over the modes are given whether or not the crystal survives to each temperature, and leave out anharmonicity and thermal expansion.", "An instability between the calculated wavevectors could be missed, as could a weak one to a uniform strain.", "The Debye temperature is that of a Debye spectrum with the same mean frequency, and can lie far from the usual one, which rests on the sound waves.", "The dispersion's lines are in the reciprocal axes of the conventional cell, and run from Γ up to the wave that doubles the primitive cell. A point with * is interpolated, which is least sure for the lowest branches, and can make a real mode imaginary. At ζ = 0 the longitudinal modes have their shift for that direction.", "Wavevectors q are in the reciprocal axes of the conventional cell.", "The remaining notes are on the crystal's structure and ground state.", "r²SCAN puts Cu's and Ag's filled d levels too high, so such a compound's gap is typically 0.6 to 1.1 eV too narrow, and can close."], "values": {"has_imaginary_modes": false, "highest_frequency_cm-1": 703, "optical_frequencies_at_gamma_cm-1": [104, 104, 128, 174, 204, 204, 312, 312, 351, 351, 357, 362, 374, 393, 430, 555, 574, 574, 626, 653, 653], "highest_longitudinal_frequency_at_gamma_cm-1": 683, "frequencies_at_zone_boundary_cm-1": {"q = (1/2, 0, 1/2)": [92, 102, 118, 122, 132, 139, 200, 224, 271, 274, 287, 293, 309, 343, 368, 390, 395, 424, 565, 567, 607, 629, 640, 694], "q = (1/2, 1/2, 0)": [100, 100, 109, 109, 114, 114, 222, 222, 263, 263, 297, 297, 319, 319, 368, 368, 430, 430, 584, 584, 640, 640, 647, 647], "q = (0, 0, 1)": [102, 102, 112, 112, 123, 123, 245, 245, 285, 285, 293, 293, 309, 309, 329, 329, 422, 422, 563, 563, 619, 619, 703, 703]}, "dispersion_cm-1": {"(ζ, 0, 0)": {"ζ = 0": [0, 0, 0, 104, 104, 128, 174, 204, 207, 312, 313, 351, 351, 357, 362, 374, 393, 430, 555, 574, 579, 626, 653, 683], "ζ = 1/4*": [67, 75, 101, 104, 112, 133, 187, 206, 210, 300, 304, 310, 340, 362, 377, 385, 392, 426, 554, 575, 595, 616, 650, 687], "ζ = 1/2": [100, 104, 111, 124, 132, 139, 215, 226, 227, 275, 285, 298, 333, 358, 363, 374, 396, 424, 562, 570, 605, 632, 638, 696], "ζ = 3/4*": [102, 111, 111, 123, 125, 126, 228, 245, 255, 282, 285, 304, 321, 325, 345, 346, 410, 423, 565, 572, 612, 613, 683, 702], "ζ = 1": [102, 102, 112, 112, 123, 123, 245, 245, 285, 285, 293, 293, 309, 309, 329, 329, 422, 422, 563, 563, 619, 619, 703, 703]}, "(ζ, ζ, 0)": {"ζ = 0": [0, 0, 0, 104, 104, 128, 174, 204, 207, 312, 313, 351, 351, 357, 362, 374, 393, 430, 555, 574, 579, 626, 653, 683], "ζ = 1/8*": [40, 51, 84, 105, 107, 131, 180, 206, 207, 304, 308, 332, 334, 364, 370, 385, 393, 428, 555, 577, 585, 620, 653, 683], "ζ = 1/4": [73, 87, 104, 109, 134, 135, 202, 213, 214, 289, 298, 309, 317, 358, 365, 392, 405, 429, 560, 584, 600, 615, 654, 678], "ζ = 3/8*": [95, 102, 105, 107, 123, 128, 218, 218, 244, 279, 293, 299, 305, 342, 356, 385, 422, 432, 572, 588, 623, 623, 653, 665], "ζ = 1/2": [100, 100, 109, 109, 114, 114, 222, 222, 263, 263, 297, 297, 319, 319, 368, 368, 430, 430, 584, 584, 640, 640, 647, 647]}, "(0, 0, ζ)": {"ζ = 0": [0, 0, 0, 104, 104, 128, 174, 204, 204, 312, 312, 351, 351, 357, 365, 374, 393, 430, 574, 574, 605, 626, 653, 653], "ζ = 1/4*": [41, 41, 59, 105, 105, 128, 178, 207, 207, 311, 311, 344, 344, 353, 353, 386, 390, 428, 571, 571, 606, 625, 662, 662], "ζ = 1/2": [75, 75, 101, 108, 108, 127, 200, 217, 217, 308, 308, 327, 327, 340, 343, 372, 402, 427, 567, 567, 610, 624, 680, 680], "ζ = 3/4*": [95, 95, 111, 111, 118, 125, 233, 233, 243, 297, 297, 312, 312, 332, 334, 338, 414, 426, 564, 564, 614, 622, 696, 696], "ζ = 1": [102, 102, 112, 112, 123, 123, 245, 245, 285, 285, 293, 293, 309, 309, 329, 329, 422, 422, 563, 563, 619, 619, 703, 703]}}, "density_of_states": {"bin_width_cm-1": 40, "percent_of_modes": [0, 1, 16, 8, 1, 8, 5, 13, 7, 8, 7, 0, 0, 0, 8, 8, 5, 4]}, "mean_frequency_cm-1": 340, "mean_frequency_by_element_cm-1": {"Cu": 139, "B": 561, "S": 330}, "debye_temperature_of_the_mean_frequency_K": 653, "widest_gap_cm-1": 122, "branch_groups": [{"branches": 6, "range_cm-1": [0, 140], "kinetic_energy_percent": {"Cu": 82, "S": 16}}, {"branches": 12, "range_cm-1": [174, 432], "kinetic_energy_percent": {"S": 84}}, {"branches": 6, "range_cm-1": [554, 703], "kinetic_energy_percent": {"B": 83, "S": 17}}], "zero_point_energy_meV_per_atom": 63.3, "vibrational_free_energy_meV_per_atom": {"50 K": 63, "100 K": 61, "200 K": 52, "298 K": 35, "600 K": -55, "1000 K": -230}, "vibrational_entropy_J_per_K_mol_atoms": {"50 K": 1.3, "100 K": 5.1, "200 K": 13.3, "298 K": 20.4, "600 K": 35.5, "1000 K": 47.7}, "isochoric_heat_capacity_J_per_K_mol_atoms": {"50 K": 3.2, "100 K": 8.3, "200 K": 15.6, "298 K": 19.5, "600 K": 23.3, "1000 K": 24.3}, "isochoric_specific_heat_at_298_K_J_per_g_K": 0.562, "mean_on_site_force_constant_N_per_m": {"Cu": 88, "B": 214, "S": 234}, "rms_displacement_along_one_axis_at_298_K_Å": {"Cu": 0.093, "B": 0.075, "S": 0.069}, "rms_displacement_along_one_axis_at_0_K_Å": {"Cu": 0.047, "B": 0.057, "S": 0.044}, "rms_displacement_by_axis_at_298_K_Å": {"Cu": {"c": 0.096, "perpendicular to c": 0.092}, "B": {"c": 0.075, "perpendicular to c": 0.075}, "S": {"c": 0.071, "perpendicular to c": 0.068}}}, "structure": {"cell": {"a": 4.988, "c": 9.042}, "sites": [["Cu", "4a", 0, 0, 0], ["B", "4b", 0, 0, 0.5], ["S", "8d", 0.303, 0.25, 0.125]], "relaxed_in": "r²SCAN", "starting_structure": "a calculated one from the Materials Project"}, "ground_state": {"method": "r²SCAN", "program": "dft", "energy_above_hull_meV_per_atom": 0, "magnetic_order": "none"}, "notes_on_the_results": {"notes": ["The zone's boundary is listed only where a wave doubles the cell. The softest mode there has 69% of its kinetic energy on Cu and 27% on S. Cu moves furthest."]}, "run_times": {"this_property": ["r²SCAN single point, 9 runs (8 atoms, 256 k-points): 12 to 24 s each on 4 vCPUs (AMD EPYC), summing to 3.1 min.", "r²SCAN single point, 60 runs: from 8 s (16 atoms, 128 k-points) to 26 s (32 atoms, 64 k-points) on 16 vCPUs (AMD EPYC), summing to 18 min.", "r²SCAN DFPT permittivity and Born charges with their ground state (8 atoms, 128 k-points, further k-points of its own for the field's response): 16 s on 4 vCPUs (AMD EPYC).", "phonopy, phonon spectrum and thermal properties from given force constants (8 atoms): 4 s on 4 vCPUs (AMD EPYC).", "phonopy, phonon density of states from given force constants (8 atoms): 3 s on 4 vCPUs (AMD EPYC).", "phonopy, phonon dispersion from given force constants (8 atoms): 2 s on 4 vCPUs (AMD EPYC).", "Together these used 5.1 vCPU-hours."]}}